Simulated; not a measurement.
{"series": "On fluorinated monoclinic HfO₂(-111), with 18.3 F per nm², a compound of Al hands one CH₃ to one Hf atom, and leaves with one of the surface's halogen atoms", "what_changes": "the ligands that stay", "about": "These values are gathered from the members' own records, and the series may have further members that aren't given here. A pair of members is compared in the methods that have both. The methods disagree on it if two put it in opposite orders, each by more than any stated margin, and it's otherwise too close to tell if one is within that margin. Signs are counted likewise. A percentage is null where the mean size is within the margin. Agreement between methods doesn't show that they're right.", "quantities": [{"quantity": "the largest rise on the whole way from the reactants to the products, any desorption included, in eV", "methods_and_checks": ["A model of a step in thermal atomic layer etching. Materials and reagents are varied systematically, so this pair needn't be a known or workable etch. A star marks what is bound to the surface. Each gas is the one written molecule, though some would condense or form dimers, as those of Al and Ga do strongly. Plane-wave PAW DFT on slabs in the DFT code, with no zero-point terms. A learned potential proposed the structures, r²SCAN+rVV10 converged them, and any other method is a single point on those. This sort missed our check against the temperatures at which chlorosilanes begin to exchange Cl for F on fluoride powders, which tests only an order. Over 14 cases, the path's highest point over the free reagent in r²SCAN+rVV10 put 16 of 22 like pairs (73%) in the measured order, where the mark was 75% and chance gives 50%. No other reagent or sort of surface was tested. Si(CH₃)₄, which doesn't react, lay above SiCl₄ on 5 of the 5 fluorides that have both values, where the mark was 5 of 6. No single step's measured barrier was found. RPBE has no dispersion term, so can put a state that dispersion binds, as it does a large adsorbed molecule, far too high. The methods' agreement is therefore also counted without it. A search with twice the effort and another seed led DFT to a highest saddle or a product over 0.1 eV lower in 8 of 28 repeated cases (by up to 1.19 eV), and to another sort of outcome in 3. On bare oxides alone, it found a lower one in 4 of 7. "], "members": [{"member": "Al(CH₃)₃", "note": "F* + Al(CH₃)₃ → CH₃* + AlF(CH₃)₂. Al goes to a terminal F of the same Hf atom. The Al–F bond is already made at the path's start, and its forming may have a barrier. In r²SCAN+rVV10 this path's own products lie 0.7 eV above the saddle. It's on the prepared surface, which can rebuild to a lower form. In r²SCAN+rVV10 it is the leaving molecule's desorption (with any later settling of the surface), after the exchange, from the most strongly bound state that a separate search found, into which no path was calculated. Along the path alone it's 1.50 eV. Its own record lists a doubt.", "r²SCAN+rVV10": 1.95, "HSE06-D3(BJ)": 1.99, "rev-vdW-DF2": 1.57, "RPBE": 1.17, "ωB97M-V": 1.92}, {"member": "AlCl(CH₃)₂", "note": "F* + AlCl(CH₃)₂ → CH₃* + AlFCl(CH₃). Al goes to a bridging F that isn't bonded to that Hf atom. The path starts after a move of one of the surface's F, whose barrier is unknown. In r²SCAN+rVV10 this path's own products lie 0.8 eV above the saddle. No path was converged up to one of its minima, so a higher saddle may lie there. It's on the prepared surface, which can rebuild to a lower form. In r²SCAN+rVV10 it is the leaving molecule's desorption (with any later settling of the surface), after the exchange, from the most strongly bound state that a separate search found, into which no path was calculated. Along the path alone it's 1.87 eV. Its own record lists a doubt.", "r²SCAN+rVV10": 1.97, "HSE06-D3(BJ)": 2.17, "rev-vdW-DF2": 1.9, "RPBE": 1.9, "ωB97M-V": 1.91}], "agreement": {"margin": 0.03, "all methods but RPBE": {"on_each_member's_sign": {"agree": 2, "disagree": 0}, "on_each_pair's_order": {"agree": 0, "disagree": 0, "too_close_to_tell": 1}}, "all methods": {"on_each_member's_sign": {"agree": 2, "disagree": 0}, "on_each_pair's_order": {"agree": 0, "disagree": 0, "too_close_to_tell": 1}}, "HSE06-D3(BJ) against r²SCAN+rVV10": {"on_each_member's_sign": {"agree": 2, "disagree": 0}, "on_each_pair's_order": {"agree": 0, "disagree": 0, "too_close_to_tell": 1}, "mean_difference": 0.12, "mean_absolute_difference_as_percent_of_the_mean_size": 6.1, "mean_absolute_difference_in_changes_between_members_as_percent_of_their_mean_size": null}, "rev-vdW-DF2 against r²SCAN+rVV10": {"on_each_member's_sign": {"agree": 2, "disagree": 0}, "on_each_pair's_order": {"agree": 0, "disagree": 0, "too_close_to_tell": 1}, "mean_difference": -0.225, "mean_absolute_difference_as_percent_of_the_mean_size": 11.5, "mean_absolute_difference_in_changes_between_members_as_percent_of_their_mean_size": null}, "ωB97M-V against r²SCAN+rVV10": {"on_each_member's_sign": {"agree": 2, "disagree": 0}, "on_each_pair's_order": {"agree": 0, "disagree": 0, "too_close_to_tell": 1}, "mean_difference": -0.045, "mean_absolute_difference_as_percent_of_the_mean_size": 2.3, "mean_absolute_difference_in_changes_between_members_as_percent_of_their_mean_size": null}, "RPBE against r²SCAN+rVV10": {"on_each_member's_sign": {"agree": 2, "disagree": 0}, "on_each_pair's_order": {"agree": 0, "disagree": 0, "too_close_to_tell": 1}, "mean_difference": -0.425, "mean_absolute_difference_as_percent_of_the_mean_size": 21.7, "mean_absolute_difference_in_changes_between_members_as_percent_of_their_mean_size": null}}}, {"quantity": "the saddle's energy from the gas, in eV", "methods_and_checks": ["A model of a step in thermal atomic layer etching. Materials and reagents are varied systematically, so this pair needn't be a known or workable etch. A star marks what is bound to the surface. Each gas is the one written molecule, though some would condense or form dimers, as those of Al and Ga do strongly. Plane-wave PAW DFT on slabs in the DFT code, with no zero-point terms. A learned potential proposed the structures, r²SCAN+rVV10 converged them, and any other method is a single point on those. This sort missed our check against the temperatures at which chlorosilanes begin to exchange Cl for F on fluoride powders, which tests only an order. Over 14 cases, the path's highest point over the free reagent in r²SCAN+rVV10 put 16 of 22 like pairs (73%) in the measured order, where the mark was 75% and chance gives 50%. No other reagent or sort of surface was tested. Si(CH₃)₄, which doesn't react, lay above SiCl₄ on 5 of the 5 fluorides that have both values, where the mark was 5 of 6. No single step's measured barrier was found. RPBE has no dispersion term, so can put a state that dispersion binds, as it does a large adsorbed molecule, far too high. The methods' agreement is therefore also counted without it. A search with twice the effort and another seed led DFT to a highest saddle or a product over 0.1 eV lower in 8 of 28 repeated cases (by up to 1.19 eV), and to another sort of outcome in 3. On bare oxides alone, it found a lower one in 4 of 7. "], "members": [{"member": "Al(CH₃)₃", "note": "F* + Al(CH₃)₃ → CH₃* + AlF(CH₃)₂. Al goes to a terminal F of the same Hf atom. The Al–F bond is already made at the path's start, and its forming may have a barrier. In r²SCAN+rVV10 this path's own products lie 0.7 eV above the saddle. It's on the prepared surface, which can rebuild to a lower form. Its own record lists a doubt.", "r²SCAN+rVV10": -0.44, "HSE06-D3(BJ)": -0.51, "rev-vdW-DF2": -0.26, "RPBE": 0.7, "ωB97M-V": -0.45}, {"member": "AlCl(CH₃)₂", "note": "F* + AlCl(CH₃)₂ → CH₃* + AlFCl(CH₃). Al goes to a bridging F that isn't bonded to that Hf atom. The path starts after a move of one of the surface's F, whose barrier is unknown. In r²SCAN+rVV10 this path's own products lie 0.8 eV above the saddle. No path was converged up to one of its minima, so a higher saddle may lie there. It's on the prepared surface, which can rebuild to a lower form. Its own record lists a doubt.", "r²SCAN+rVV10": -0.4, "HSE06-D3(BJ)": -0.48, "rev-vdW-DF2": -0.06, "RPBE": 1.19, "ωB97M-V": -0.43}], "agreement": {"margin": 0.03, "all methods but RPBE": {"on_each_member's_sign": {"agree": 2, "disagree": 0}, "on_each_pair's_order": {"agree": 0, "disagree": 0, "too_close_to_tell": 1}}, "all methods": {"on_each_member's_sign": {"agree": 0, "disagree": 2}, "on_each_pair's_order": {"agree": 0, "disagree": 0, "too_close_to_tell": 1}}, "HSE06-D3(BJ) against r²SCAN+rVV10": {"on_each_member's_sign": {"agree": 2, "disagree": 0}, "on_each_pair's_order": {"agree": 0, "disagree": 0, "too_close_to_tell": 1}, "mean_difference": -0.075, "mean_absolute_difference_as_percent_of_the_mean_size": 17.9, "mean_absolute_difference_in_changes_between_members_as_percent_of_their_mean_size": 25.0}, "rev-vdW-DF2 against r²SCAN+rVV10": {"on_each_member's_sign": {"agree": 2, "disagree": 0}, "on_each_pair's_order": {"agree": 1, "disagree": 0}, "mean_difference": 0.26, "mean_absolute_difference_as_percent_of_the_mean_size": 61.9, "mean_absolute_difference_in_changes_between_members_as_percent_of_their_mean_size": 400.0}, "ωB97M-V against r²SCAN+rVV10": {"on_each_member's_sign": {"agree": 2, "disagree": 0}, "on_each_pair's_order": {"agree": 0, "disagree": 0, "too_close_to_tell": 1}, "mean_difference": -0.02, "mean_absolute_difference_as_percent_of_the_mean_size": 4.8, "mean_absolute_difference_in_changes_between_members_as_percent_of_their_mean_size": 50.0}, "RPBE against r²SCAN+rVV10": {"on_each_member's_sign": {"agree": 0, "disagree": 2}, "on_each_pair's_order": {"agree": 1, "disagree": 0}, "mean_difference": 1.36, "mean_absolute_difference_as_percent_of_the_mean_size": 325.0, "mean_absolute_difference_in_changes_between_members_as_percent_of_their_mean_size": 1125.0}}}, {"quantity": "the adsorption energy, in eV", "methods_and_checks": ["A model of a step in thermal atomic layer etching. Materials and reagents are varied systematically, so this pair needn't be a known or workable etch. A star marks what is bound to the surface. Each gas is the one written molecule, though some would condense or form dimers, as those of Al and Ga do strongly. Plane-wave PAW DFT on slabs in the DFT code, with no zero-point terms. A learned potential proposed the structures, r²SCAN+rVV10 converged them, and any other method is a single point on those. This sort missed our check against the temperatures at which chlorosilanes begin to exchange Cl for F on fluoride powders, which tests only an order. Over 14 cases, the path's highest point over the free reagent in r²SCAN+rVV10 put 16 of 22 like pairs (73%) in the measured order, where the mark was 75% and chance gives 50%. No other reagent or sort of surface was tested. Si(CH₃)₄, which doesn't react, lay above SiCl₄ on 5 of the 5 fluorides that have both values, where the mark was 5 of 6. No single step's measured barrier was found. RPBE has no dispersion term, so can put a state that dispersion binds, as it does a large adsorbed molecule, far too high. The methods' agreement is therefore also counted without it. A search with twice the effort and another seed led DFT to a highest saddle or a product over 0.1 eV lower in 8 of 28 repeated cases (by up to 1.19 eV), and to another sort of outcome in 3. On bare oxides alone, it found a lower one in 4 of 7. "], "members": [{"member": "Al(CH₃)₃", "note": "F* + Al(CH₃)₃ → CH₃* + AlF(CH₃)₂. The gas is bound as an adduct, by its Al to the surface's F. It's on the prepared surface, which can rebuild to a lower form. Its own record lists a doubt. In the adsorbed complex, from which the barrier counts, F131 has swung 2.7 Å aside to bridge to Hf104, and a CH₃ already bridges to the reacting atom, with its Al–C bond 18% longer than in the gas. The barrier includes undoing both. No path straight on from that complex was calculated, so the exchange may be easier. In rev-vdW-DF2 and RPBE the path's start lies below that complex. ", "r²SCAN+rVV10": -0.92, "HSE06-D3(BJ)": -0.95, "rev-vdW-DF2": -0.56, "RPBE": 0.72, "ωB97M-V": -0.95}, {"member": "AlCl(CH₃)₂", "note": "F* + AlCl(CH₃)₂ → CH₃* + AlFCl(CH₃). The gas is bound as an adduct, by its Al to the surface's F. It's on the prepared surface, which can rebuild to a lower form. Its own record lists a doubt.", "r²SCAN+rVV10": -1.47, "HSE06-D3(BJ)": -1.58, "rev-vdW-DF2": -1.16, "RPBE": 0.01, "ωB97M-V": -1.49}], "agreement": {"margin": 0.03, "all methods but RPBE": {"on_each_member's_sign": {"agree": 2, "disagree": 0}, "on_each_pair's_order": {"agree": 1, "disagree": 0}}, "all methods": {"on_each_member's_sign": {"agree": 0, "disagree": 1, "too_close_to_tell": 1}, "on_each_pair's_order": {"agree": 1, "disagree": 0}}, "HSE06-D3(BJ) against r²SCAN+rVV10": {"on_each_member's_sign": {"agree": 2, "disagree": 0}, "on_each_pair's_order": {"agree": 1, "disagree": 0}, "mean_difference": -0.07, "mean_absolute_difference_as_percent_of_the_mean_size": 5.9, "mean_absolute_difference_in_changes_between_members_as_percent_of_their_mean_size": 14.5}, "rev-vdW-DF2 against r²SCAN+rVV10": {"on_each_member's_sign": {"agree": 2, "disagree": 0}, "on_each_pair's_order": {"agree": 1, "disagree": 0}, "mean_difference": 0.335, "mean_absolute_difference_as_percent_of_the_mean_size": 28.0, "mean_absolute_difference_in_changes_between_members_as_percent_of_their_mean_size": 9.1}, "ωB97M-V against r²SCAN+rVV10": {"on_each_member's_sign": {"agree": 2, "disagree": 0}, "on_each_pair's_order": {"agree": 1, "disagree": 0}, "mean_difference": -0.025, "mean_absolute_difference_as_percent_of_the_mean_size": 2.1, "mean_absolute_difference_in_changes_between_members_as_percent_of_their_mean_size": 1.8}, "RPBE against r²SCAN+rVV10": {"on_each_member's_sign": {"agree": 0, "disagree": 1, "too_close_to_tell": 1}, "on_each_pair's_order": {"agree": 1, "disagree": 0}, "mean_difference": 1.56, "mean_absolute_difference_as_percent_of_the_mean_size": 130.5, "mean_absolute_difference_in_changes_between_members_as_percent_of_their_mean_size": 29.1}}}, {"quantity": "the reaction energy, in eV", "methods_and_checks": ["A model of a step in thermal atomic layer etching. Materials and reagents are varied systematically, so this pair needn't be a known or workable etch. A star marks what is bound to the surface. Each gas is the one written molecule, though some would condense or form dimers, as those of Al and Ga do strongly. Plane-wave PAW DFT on slabs in the DFT code, with no zero-point terms. A learned potential proposed the structures, r²SCAN+rVV10 converged them, and any other method is a single point on those. This sort missed our check against the temperatures at which chlorosilanes begin to exchange Cl for F on fluoride powders, which tests only an order. Over 14 cases, the path's highest point over the free reagent in r²SCAN+rVV10 put 16 of 22 like pairs (73%) in the measured order, where the mark was 75% and chance gives 50%. No other reagent or sort of surface was tested. Si(CH₃)₄, which doesn't react, lay above SiCl₄ on 5 of the 5 fluorides that have both values, where the mark was 5 of 6. No single step's measured barrier was found. RPBE has no dispersion term, so can put a state that dispersion binds, as it does a large adsorbed molecule, far too high. The methods' agreement is therefore also counted without it. A search with twice the effort and another seed led DFT to a highest saddle or a product over 0.1 eV lower in 8 of 28 repeated cases (by up to 1.19 eV), and to another sort of outcome in 3. On bare oxides alone, it found a lower one in 4 of 7. "], "members": [{"member": "Al(CH₃)₃", "note": "F* + Al(CH₃)₃ → CH₃* + AlF(CH₃)₂. It's on the prepared surface, which can rebuild to a lower form. Its own record lists a doubt.", "r²SCAN+rVV10": 0.23, "HSE06-D3(BJ)": 0.17, "rev-vdW-DF2": 0.22, "RPBE": 0.39, "ωB97M-V": 0.18}, {"member": "AlCl(CH₃)₂", "note": "F* + AlCl(CH₃)₂ → CH₃* + AlFCl(CH₃). It's on the prepared surface, which can rebuild to a lower form. Its own record lists a doubt.", "r²SCAN+rVV10": 0.4, "HSE06-D3(BJ)": 0.31, "rev-vdW-DF2": 0.39, "RPBE": 0.49, "ωB97M-V": 0.38}], "agreement": {"margin": 0.03, "all methods but RPBE": {"on_each_member's_sign": {"agree": 2, "disagree": 0}, "on_each_pair's_order": {"agree": 1, "disagree": 0}}, "all methods": {"on_each_member's_sign": {"agree": 2, "disagree": 0}, "on_each_pair's_order": {"agree": 1, "disagree": 0}}, "HSE06-D3(BJ) against r²SCAN+rVV10": {"on_each_member's_sign": {"agree": 2, "disagree": 0}, "on_each_pair's_order": {"agree": 1, "disagree": 0}, "mean_difference": -0.075, "mean_absolute_difference_as_percent_of_the_mean_size": 23.8, "mean_absolute_difference_in_changes_between_members_as_percent_of_their_mean_size": 17.6}, "rev-vdW-DF2 against r²SCAN+rVV10": {"on_each_member's_sign": {"agree": 2, "disagree": 0}, "on_each_pair's_order": {"agree": 1, "disagree": 0}, "mean_difference": -0.01, "mean_absolute_difference_as_percent_of_the_mean_size": 3.2, "mean_absolute_difference_in_changes_between_members_as_percent_of_their_mean_size": 0.0}, "ωB97M-V against r²SCAN+rVV10": {"on_each_member's_sign": {"agree": 2, "disagree": 0}, "on_each_pair's_order": {"agree": 1, "disagree": 0}, "mean_difference": -0.035, "mean_absolute_difference_as_percent_of_the_mean_size": 11.1, "mean_absolute_difference_in_changes_between_members_as_percent_of_their_mean_size": 17.6}, "RPBE against r²SCAN+rVV10": {"on_each_member's_sign": {"agree": 2, "disagree": 0}, "on_each_pair's_order": {"agree": 1, "disagree": 0}, "mean_difference": 0.125, "mean_absolute_difference_as_percent_of_the_mean_size": 39.7, "mean_absolute_difference_in_changes_between_members_as_percent_of_their_mean_size": 41.2}}}]}